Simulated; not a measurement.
{"formula": "TlSbS2", "space_group": "P-1", "property": "relaxed structure and ground state", "method": {"name": "r²SCAN", "program": "VASP 6.6.1", "in_general": "The crystal is relaxed with density functional theory in VASP, a plane-wave PAW code, using r²SCAN, a meta-GGA functional, with spin. DFT starts from a learned potential's guess (PET-MAD or PET-OMat) where that lies near the starting structure, and from the starting structure too where the guess goes far. A few collinear magnetic orders are tried wherever a moment survives, and the relaxation keeps the starting symmetry unless such an order lowers it. All this is at 0 K, for perfectly ordered crystals, without zero-point energy, spin–orbit coupling, a Hubbard U or long-range dispersion forces. VASP gives the energies, forces and stresses, and our own optimiser moves the atoms and the cell, with the stress corrected for the finite cutoff.", "caveats": ["Spin–orbit coupling, which is left out, may narrow this gap. In our tests on 202 insulators with thallium, pooled over methods from PBE and r²SCAN to hybrids and G₀W₀, it took 0.15 eV off the gap in the median, and up to 1.0."]}, "values": {"volume_Å3_per_atom": 27.95, "density_g_per_cm3": 5.8, "formation_energy_eV_per_atom": -0.421, "cohesive_energy_eV_per_atom": 3.04, "band_gap_eV": 1.72, "least_direct_gap_eV": 1.74, "magnetic_order": "none"}, "structure": {"cell": {"a": 6.241, "b": 6.453, "c": 11.872, "alpha": 101.19, "beta": 97.36, "gamma": 104.09}, "sites": [["Tl", "2i", 0.0625, 0.308, 0.1626], ["Tl", "2i", 0.4017, 0.7182, 0.5858], ["Sb", "2i", 0.0957, 0.2084, 0.656], ["Sb", "2i", 0.4735, 0.791, 0.0949], ["S", "2i", 0.0858, 0.1816, 0.4061], ["S", "2i", 0.1279, 0.2054, 0.8794], ["S", "2i", 0.4867, 0.8162, 0.8632], ["S", "2i", 0.5052, 0.787, 0.3256]], "relaxed_in": "r²SCAN", "starting_structure": "a measured one from the Crystallography Open Database", "before_relaxation": {"space_group": "P-1", "cell": {"a": 6.123, "b": 6.293, "c": 11.838, "alpha": 101.34, "beta": 98.39, "gamma": 103.21}, "sites": [["Tl", "2i", 0.0616, 0.3084, 0.1619], ["Tl", "2i", 0.3944, 0.7154, 0.582], ["Sb", "2i", 0.0961, 0.2163, 0.6583], ["Sb", "2i", 0.4641, 0.7844, 0.093], ["S", "2i", 0.088, 0.18, 0.4044], ["S", "2i", 0.132, 0.221, 0.8806], ["S", "2i", 0.485, 0.811, 0.8603], ["S", "2i", 0.499, 0.778, 0.3231]]}}, "measured": ["Measured at an unlisted temperature: a = 6.123 Å, b = 6.293 Å, c = 11.838 Å, α = 101.34°, β = 98.39° and γ = 103.21° (Rey et al., Acta Crystallographica C, 1983; COD 9007704). The relaxed volume is 4.8% larger. In the measured cell, the relaxed fractional coordinates put every atom within 0.10 Å of its measured place."], "notes_on_the_results": {"notes": ["Relaxed TlSbS₂: space group P-1, 16 atoms in the primitive cell, 27.95 Å³ per atom, 5.80 g/cm³", "Neighbours: Tl1 has 7 S at 3.14 to 3.71 Å. Tl2 has 6 S at 3.05 to 3.63 Å, 1 Sb at 3.68 Å and 1 Tl at 3.70 Å [1 more S at 3.76 Å]. Sb1 has 4 S at 2.42 to 2.93 Å and 1 Tl at 3.68 Å [SbS₄, with angles of 84 to 174°]. Sb2 has 4 S at 2.43 to 2.80 Å [SbS₄, with angles of 86 to 174°]. S1 has 2 Sb at 2.42 and 2.93 Å and 4 Tl at 3.09 to 3.63 Å. S2 and S4 have 2 Sb at 2.46 to 2.73 Å (92 to 94° apart) and 3 Tl at 3.05 to 3.71 Å. S3 has 2 Sb at 2.43 and 2.80 Å (94° apart) and 3 Tl (1 at 3.14, 1 at 3.18 and 1 at 3.28 Å). The shortest Sb–Sb distance is 3.73 Å.", "The strongest bonds, judged by their lengths, form layers, and the shortest contact between those is Tl–S at 3.62 Å.", "DFT ends in this structure both from the starting structure and from a learned potential's guess.", "Formation energy: −0.421 eV per atom, from hcp Tl (space group P6_3/mmc), rhombohedral Sb (space group R-3m) and orthorhombic S₈ (space group Fddd).", "Magnetism: no moments survive from a start with parallel spins.", "Band gap (r²SCAN): 1.72 eV, indirect, from a point near k = (−0.42, 0.13, 0.17) to a point near k = (0.41, −0.37, 0.25). At their nearest, the two edges' k-points lie 0.29 Å⁻¹ apart. The least direct gap is 1.74 eV, at a point near k = (−0.44, 0.15, 0.18). Spin–orbit coupling, which is left out, may narrow this gap. In our tests on 202 insulators with thallium, pooled over methods from PBE and r²SCAN to hybrids and G₀W₀, it took 0.15 eV off the gap in the median, and up to 1.0. Here k is in the reciprocal axes of the conventional cell."]}, "run_times": {"this_calculation": ["VASP, r²SCAN single point, 2 runs (16 atoms, 18 k-points, spin-polarised, light settings): 3.2 to 4.6 min each on 16 vCPUs (AMD EPYC).", "The learned potential PET-OMat, finite-difference Hessian to precondition DFT's relaxation, 3 runs (16 atoms): 11 to 12 s each on 4 vCPUs (AMD EPYC), summing to 34 s.", "VASP, r²SCAN relaxation, 3 runs (16 atoms): from 10 min (8 k-points, 5 steps) to 14 min (48 k-points, 3 steps) on 16 vCPUs, summing to 37 min.", "VASP, r²SCAN single point with band energies (16 atoms, 24 k-points, bands at 288 k-points): 51 min on 16 vCPUs (AMD EPYC).", "Together these used 26 vCPU-hours."]}}